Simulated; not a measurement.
{"formula": "ZnC2O4·4H2O", "space_group": "P3_121", "property": "relaxed structure and formation energy", "method": {"name": "r²SCAN+rVV10", "program": "dft", "known_error": "On molecular and organic crystals with hydrogen in our tests, none with a Hubbard U, it put 14 formation energies 0.1 eV per atom below their measured enthalpies, and made volumes 5% too small, on average. Its competing phases and elements may have used one too. Put on one zero, their energies agreed within 0.13 meV per atom in nine of ten, but about one magnetic run in fifty ended in another state."}, "notes": ["The hull is built from a list of measured and predicted phases of these elements, in the same method. Most of those were relaxed by a learned potential and then loosely by DFT, which in a few left the potential's cell as it was.", "The formation energy leaves out zero-point energy, which matters with so much hydrogen.", "A label such as H1 counts that element's sites, in the structure's order.", "The formation energy is relative to hcp Zn, H₂ molecules, graphite and O₂ molecules.", "Our list of phases has no other structure of this formula, so none was compared.", "The gap in r²SCAN+rVV10 is typically 20 to 30% too narrow, by our tests."], "caution": "Some of these results are doubtful; see the notes after them.", "structure": {"cell": {"a": 7.239, "c": 11.733}, "sites": [["Zn", "3a", 0.3029, 0, "1/3"], ["H", "6c", 0.0159, 0.4719, 0.2887], ["H", "6c", 0.0094, 0.2547, 0.2882], ["H", "6c", 0.1391, 0.5217, 0.8556], ["H", "6c", 0.2027, 0.6952, 0.754], ["C", "3b", 0.7483, 0, "5/6"], ["C", "3b", 0.9632, 0, "5/6"], ["O", "6c", -0.0658, 0.3256, 0.3178], ["O", "6c", 0.0241, 0.8919, 0.4365], ["O", "6c", 0.1245, 0.7305, 0.2343], ["O", "6c", 0.1096, 0.5459, 0.7781]], "relaxed_in": "r²SCAN+rVV10", "before_relaxation": {"source": "a measured one from the Crystallography Open Database", "space_group": "P3_121", "cell": {"a": 7.42, "c": 12.11}, "sites": [["Zn", "3a", 0.304, 0, "1/3"], ["H", "6c", 0.033, 0.468, 0.2957], ["H", "6c", 0.059, 0.299, 0.2947], ["H", "6c", 0.143, 0.54, 0.8458], ["H", "6c", 0.165, 0.67, 0.755], ["C", "3b", 0.7547, 0, "5/6"], ["C", "3b", 0.9636, 0, "5/6"], ["O", "6c", 0.0018, 0.3572, 0.3326], ["O", "6c", 0.0275, 0.8956, 0.4397], ["O", "6c", 0.123, 0.7387, 0.2317], ["O", "6c", 0.1597, 0.5544, 0.7735]]}}, "values": {"formation_energy_eV_per_atom": -1.169, "energy_above_hull_meV_per_atom": 41, "cohesive_energy_eV_per_atom": 4.25, "band_gap_eV": 3.7, "gap_is_direct": false, "least_direct_gap_eV": 3.72, "density_g_per_cm3": 2.11, "volume_Å3_per_atom": 9.34, "magnetic_order": "none", "dimensions_of_bonding": 1, "is_polar": false, "nearest_neighbours_Å": {"H–O": 0.97, "C–O": 1.25, "Zn–O": 2.01}, "neighbours": {"Zn": "6 O (2 at 2.01, 2 at 2.07 and 2 at 2.14 Å) [ZnO₆ octahedron, angles 80 to 101°]", "H1 and H4": "1 O at 0.98 to 0.99 Å, facing 1 O at 1.72 to 1.75 Å (O–H···O 166 to 171°)", "H2": "1 O at 0.98 Å, facing 1 O at 1.82 Å (O–H···O 176°)", "H3": "1 O at 0.97 Å, facing 1 O at 2.05 Å (O–H···O 156°)", "C1 and C2": "2 O at 1.25 Å (125 to 126° apart) and 1 C at 1.56 Å", "O1": "2 H at 0.98 Å (104° apart)", "O2 and O3": "1 C at 1.25 Å and 1 Zn at 2.07 to 2.14 Å (C–O–Zn 112 to 114°)", "O4": "2 H at 0.97 and 0.99 Å (112° apart) and 1 Zn at 2.01 Å"}, "lowest_mixture_of_other_formulas": [{"formula": "H2O", "space_group": "R-3", "share_of_atoms": 0.632, "formation_energy_eV_per_atom": -1.067, "structure_is_from": "the Materials Project"}, {"formula": "ZnCO3", "space_group": "R-3c", "share_of_atoms": 0.263, "formation_energy_eV_per_atom": -1.623, "structure_is_from": "the Materials Project"}, {"formula": "CO2", "space_group": "Pa-3", "share_of_atoms": 0.079, "formation_energy_eV_per_atom": -1.384, "structure_is_from": "the Materials Project"}, {"formula": "C", "share_of_atoms": 0.026}], "energy_above_that_mixture_meV_per_atom": 41}, "measured": ["The calculation began from the structure of COD 7054625 (doi:10.1039/C4NJ02017K).", "Measured: volume 10.13 Å³/atom (173 K, diffraction)."], "notes_on_the_results": {"notes": ["DFT reaches this structure both by itself and after a learned potential has taken the relaxation's first steps. No distortion of lower symmetry was looked for, except any that an order of spins or orbitals brings, so the crystal may be unstable against one.", "The crystal's relaxation moved far from the starting structure.", "Its volume ends 8% smaller than in the measured structure from which it began. The calculation leaves out thermal and zero-point expansion.", "The strongest bonds, judged by their lengths, form chains and separate H₂O groups, and the shortest contact between those is H–O at 1.72 Å. Between atoms other than H it is O–O at 2.69 Å.", "The relaxed crystal is itself among the listed phases, and the Materials Project or the COD lists a sample in its space group.", "No moments survive from a start with parallel spins.", "The band gap is indirect, from A to Γ. At their nearest, the two edges' k-points lie 0.27 Å⁻¹ apart. The least direct gap lies at a point near k = (0, 0, 0.17). Here k is in the reciprocal axes of the conventional cell."]}, "run_times": {"relaxation_and_ground_state": ["The learned potential PET-MAD, first guess at the structure, which DFT may not use (57 atoms): 28 s on 4 vCPUs (AMD EPYC).", "r²SCAN+rVV10 single point, 2 runs (57 atoms, spin-polarised): 15 s (18 k-points) and 22 s (36 k-points) on 16 vCPUs (AMD EPYC).", "r²SCAN+rVV10 relaxation, 4 runs (57 atoms): from 20 s (100 k-points, 2 steps) to 57 s (36 k-points, 13 steps) on 16 vCPUs (AMD EPYC), summing to 2.2 min.", "r²SCAN+rVV10 single point with band energies, 2 runs (57 atoms, 36 k-points): 20 s (bands at 24 k-points) and 22 s (bands at 17 k-points) on 16 vCPUs (AMD EPYC).", "Together these used 58 vCPU-minutes."]}}